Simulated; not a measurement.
{"formula": "AgNiSbS3", "space_group": "P2_12_12_1", "property": "self-trapping of a carrier as a small polaron", "of": {"carrier": "hole"}, "method": {"name": "r²SCAN supercell at one k-point, searched from several distortions in PBEsol, with the carrier's self-interaction avoided by taking its energy from an orbital of the distorted, neutral cell and its forces from a run with a twentieth of it", "program": "VASP 6.6.1, with our DFT code for the permittivities", "known_error": "In 34 cases in oxides and halides, of which only three were free holes, it agreed with measurement on whether a carrier traps itself."}, "notes": ["Only a few of the crystal's bonds and sites were distorted, so a trap elsewhere isn't ruled out.", "The values leave out spin–orbit coupling.", "The remaining notes are on the crystal's structure and ground state.", "r²SCAN puts Cu's and Ag's filled d levels too high, so such a compound's gap is typically 0.6 to 1.1 eV too narrow, and can close."], "structure": {"cell": {"a": 5.075, "b": 7.727, "c": 13.024}, "sites": [["Ag", "4a", 0.0277, 0.1283, 0.4399], ["Ni", "4a", 0.018, 0.6125, 0.7445], ["Sb", "4a", -0.0054, 0.1524, 0.1333], ["S", "4a", 0.1638, 0.1246, 0.911], ["S", "4a", 0.1952, 0.3563, 0.7097], ["S", "4a", 0.2126, 0.6047, 0.8942]], "relaxed_in": "r²SCAN", "starting_structure": "a calculated one from the Open Quantum Materials Database"}, "values": {"trapping_energy_eV": 0.0}, "ground_state": {"method": "r²SCAN", "program": "our DFT code", "energy_above_hull_meV_per_atom": 33, "magnetic_order": "none"}, "notes_on_the_results": {"notes": ["The supercell has 96 atoms, and its images lie 12.8 Å apart. In that cell, at one mean-value k-point, away from Γ, VASP relaxed eight starting distortions with PBEsol, in which none bound the hole, and then the likeliest of them with r²SCAN. In r²SCAN, at that k-point, the undistorted cell's highest filled orbital is 43% on Ni, 33% on S and 22% on Ag, counting only what lies within spheres about the atoms.", "No self-trapped hole was found. From the likeliest starting structure it spread too far to count as localised in both functionals, even when the forces that it exerts on the atoms were artificially increased. So the trapping energy is given as 0. A large polaron, wider than the cell, isn't ruled out.", "A starting distortion around a single atom was calculated for Ni, S and Sb, and for no other element. The ions of Ni are kept low-spin, and the method hasn't been tested on them."]}, "run_times": {"this_property": ["Our DFT code, r²SCAN single point (24 atoms, 24 k-points): 36 s on 4 vCPUs (Intel Xeon).", "Our DFT code, r²SCAN DFPT Γ-point phonons, permittivity and Born charges with their ground state (24 atoms, 80 k-points, further k-points of its own for the field's response): 9.6 min on 16 vCPUs (Intel Xeon)."]}}